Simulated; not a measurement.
{"formula": "Hf2Hg", "space_group": "I4/mmm", "property": "orbital make-up of the electronic states", "method": {"name": "r²SCAN, with Löwdin's projections of the states", "program": "our DFT code", "known_error": "In our tests on 61 crystals, our DFT code and VASP agreed within 0.05 eV on a centre and 1 point on a share nine times in ten, but another choice of orbitals often changes a share by 10 to 60% of itself, and typically moves a centre by 0.1 eV, or by 0.3 for an early metal's d and 0.7 for a metal's p."}, "notes": ["Our DFT code projects the states on free atoms' orbitals, made orthogonal by Löwdin's method, and our own script averages over energy, so counts and shares are approximate.", "A shell's centre is the mean energy of the middle 80% of its filled states, over all its element's atoms, and its marks are the means around their 10% and 90% points. Its count includes its share of the bonds, so a formally empty shell has one too.", "Energies are from the Fermi level, and states are counted down to −17 eV. A shell may have gaps between its marks, so its centre is a mean and needn't be a level. Weight in a distant band can pull a mark far out, and the centre too.", "Densities of states are of both spins, and are converged to about 5%, except beside narrow peaks and in dips. Those at the Fermi level are averaged over about 0.1 eV, so beside a steep edge they take in its tail.", "The rest of the states lies in shells that aren't named, such as most elements' outer s, or in no orbital, as between the atoms. Most metals' empty p shells aren't projected on, so their neighbours' counts and shares take in part of that weight.", "These states are calculated without spin–orbit coupling, which would split Hf 5d and Hg 5d."], "values": {"filled_shells": {"Hf 5d": {"electrons_per_atom": 3.2, "centre_eV": -1.86, "lower_mark_eV": -5.3, "upper_mark_eV": -0.6}, "Hg 5d": {"electrons_per_atom": 9.8, "centre_eV": -8.04, "lower_mark_eV": -8.5, "upper_mark_eV": -7.4}}, "states_at_the_fermi_level_per_eV_per_atom": 0.7, "mean_states_per_eV_per_atom_in_ranges_from_the_fermi_level": {"−1.5 to 0 eV": 0.83, "−0.3 to 0 eV": 0.67, "0 to 0.3 eV": 0.6, "0 to 1.5 eV": 0.85}, "shares_at_the_fermi_level_percent": {"Hf 5d": 70, "Hg 5d": 2, "the rest": 28}, "states_at_the_fermi_level_per_eV_per_atom_of_its_element": {"Hf 5d": 0.74, "Hg 5d": 0.037}}, "structure": {"cell": {"a": 3.343, "c": 11.549}, "sites": [["Hf", "4e", 0, 0, 0.3347], ["Hg", "2a", 0, 0, 0]], "relaxed_in": "r²SCAN", "starting_structure": "a calculated one from the Materials Project"}, "ground_state": {"method": "r²SCAN", "program": "our DFT code", "energy_above_hull_meV_per_atom": 0, "magnetic_order": "none"}, "notes_on_the_results": {"notes": ["Within 1.5 eV of the Fermi level the density of states, per eV and atom and averaged over about 0.1 eV, is highest (2.07) at +1.45 eV. Within 1.5 eV of the Fermi level it is lowest (0.31) at −0.45 eV."]}, "run_times": {"this_property": ["Our DFT code, r²SCAN single point with density of states (3 atoms, 11×11×11 k-mesh, 20×20×20 k-mesh for the density of states): 37 s on 4 vCPUs (AMD EPYC)."]}}